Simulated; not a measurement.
{"formula": "Mg5PtAu4", "space_group": "P4/mmm", "property": "Bader charges", "method": {"name": "r²SCAN, with Bader's analysis of the density", "program": "our DFT code", "known_error": "In our tests on over 100 crystals, our DFT code's and VASP's mean charges of an element differed by 0.01 e in the median, and by about 0.3 e at most, in perchlorates, where our DFT code's match a calculation with all the electrons."}, "notes": ["Sites are numbered by element in the order of the structure's list, and are given only where an element's atoms differ by 0.05 e or more.", "A Bader charge is not an oxidation state: in a salt it's usually smaller, and in an alloy it also counts how the atoms share the space.", "Our own script averages the atoms' charges, and gives any maximum of the density on a bond between two like atoms of a non-metal or metalloid to those atoms.", "Electrons between the atoms, as in an electride, count as an atom's unless the density has a maximum there.", "The values leave out spin–orbit coupling."], "structure": {"cell": {"a": 3.225, "c": 16.425}, "sites": [["Mg", "1a", 0, 0, 0], ["Mg", "2g", 0, 0, 0.2039], ["Mg", "2g", 0, 0, 0.4076], ["Pt", "1d", 0.5, 0.5, 0.5], ["Au", "2h", 0.5, 0.5, 0.1018], ["Au", "2h", 0.5, 0.5, 0.3056]], "relaxed_in": "r²SCAN", "starting_structure": "a calculated one from the Alexandria database"}, "values": {"mean_charges_e": {"Mg": 1.62, "Pt": -1.83, "Au": -1.57}, "charges_of_unlike_sites_e": {"Au1": -1.61, "Au2": -1.53}, "mean_basin_volumes_Å3": {"Mg": 5.5, "Pt": 27.9, "Au": 28.8}}, "ground_state": {"method": "r²SCAN", "program": "our DFT code", "energy_above_hull_meV_per_atom": 6, "magnetic_order": "none"}, "run_times": {"this_property": ["Our DFT code, r²SCAN single point with Bader charges (10 atoms, 484 k-points): 18 s on 4 vCPUs (AMD EPYC)."]}}